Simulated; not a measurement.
{"formula": "CaMoON2", "space_group": "P1", "property": "band gap", "method": {"name": "HSE06, without phonons or spin–orbit coupling, but for the values that name the coupling", "program": "dft", "known_error": "In our tests on 150 semiconductors to which it gave 1 to 4 eV, HSE06 missed the measured gap by 0.3 eV on average, and was up to about 1 eV too narrow in ionic ones."}, "notes": ["Coordinates of k are in the reciprocal axes of the conventional cell."], "values": {"band_gap_eV": 1.88, "gap_type": "indirect", "valence_top_at": "zone-boundary point k = (0.5, 0.5, 0)", "conduction_bottom_at": "Γ", "least_direct_gap_eV": 1.96, "least_direct_gap_at": "Γ", "band_gap_with_spin_orbit_eV": 1.88}, "structure": {"cell": {"a": 5.508, "b": 5.554, "c": 9.692, "alpha": 74.82, "beta": 73.49, "gamma": 60.98}, "sites": [["Ca", "1a", 0, 0, 0], ["Ca", "1a", 0.2401, 0.2393, 0.2529], ["Ca", "1a", 0.4877, 0.485, 0.4987], ["Ca", "1a", 0.7493, 0.7793, 0.7349], ["Mo", "1a", 0.0909, 0.1515, 0.6328], ["Mo", "1a", 0.3628, 0.3939, 0.872], ["Mo", "1a", 0.6388, 0.6177, 0.1175], ["Mo", "1a", 0.8747, 0.8537, 0.3674], ["O", "1a", 0.0828, 0.8928, 0.5383], ["O", "1a", 0.5154, 0.0254, 0.5397], ["O", "1a", 0.5585, 0.3616, 0.0539], ["O", "1a", 0.7895, 0.238, 0.3067], ["N", "1a", 0.0189, 0.4741, 0.0367], ["N", "1a", 0.2187, 0.309, 0.7565], ["N", "1a", 0.2257, 0.7038, 0.265], ["N", "1a", 0.31, 0.7349, 0.795], ["N", "1a", 0.4878, 0.9248, 1.0012], ["N", "1a", 0.6793, 0.8013, 0.2671], ["N", "1a", 0.7782, 0.1908, 0.7761], ["N", "1a", 0.9547, 0.4702, 0.5098]], "relaxed_in": "r²SCAN", "starting_structure": "a calculated one from the Open Quantum Materials Database"}, "ground_state": {"method": "r²SCAN", "program": "dft", "energy_above_hull_meV_per_atom": 89, "band_gap_eV": 1.24, "magnetic_order": "none"}, "notes_on_the_results": {"notes": ["Spin–orbit coupling doesn't change the gap in r²SCAN on this structure, and so is taken not to change HSE06's."]}, "run_times": {"this_property": ["HSE06 single point with band energies (20 atoms, 75 k-points, bands at 12 k-points): 70 s on 16 vCPUs (AMD EPYC).", "r²SCAN+SOC single point with band energies (20 atoms, 32 k-points, with a search for the band edges over many further k-points): 65 s on 16 vCPUs (AMD EPYC).", "Together these used 36 vCPU-minutes.", "Of these, the runs added for a study of the band edges with spin–orbit coupling (methods run: r²SCAN+SOC) used 17 vCPU-minutes.", "A calculation may also rest on runs that weren't added for it."]}}